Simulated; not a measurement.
{"formula": "Co2NiInC", "space_group": "P4/mmm", "property": "magnetic ground state among collinear orders", "method": {"name": "r²SCAN", "program": "dft", "known_error": "On metals of V to Ni other than oxides and halides in our tests, it told rightly whether a magnet has a net moment or is an antiferromagnet in 82 of 96, made strong magnets' net moments 14% too large on average, and gave moments to 13 of 22 that have no magnetic order. Its competing phases and elements may have used any of our builds. Put on one zero, their energies agreed within 0.13 meV per atom in nine of ten, but about one magnetic run in fifty ended in another state."}, "notes": ["The moments are spins alone, and a site's is that within a sphere whose radius is about 0.4 of its atom's shortest bond.", "r²SCAN puts the magnetic metals Cr, Fe and Co too low in energy beside many of their compounds, so one that has been made can seem unstable, most of all where that element is among its competing phases.", "Plain r²SCAN's moments in the antiferromagnetic metals that we tested were about right where the measured ones are large, but 1 to 2 μB too high where those are about 2 μB or less. Plain r²SCAN also gives moments, small or large, to many metals that have no magnetic order."], "caution": "Some of these results are doubtful; see the notes after them.", "structure": {"cell": {"a": 3.825, "c": 3.849}, "sites": [["Co", "2e", 0, 0.5, 0.5], ["Ni", "1a", 0, 0, 0], ["In", "1c", 0.5, 0.5, 0], ["C", "1b", 0, 0, 0.5]], "relaxed_in": "r²SCAN", "starting_structure": "a calculated one from the Alexandria database"}, "values": {"magnetic_order": "antiferromagnetic", "kind_of_order_is_decided_in_this_method": true, "net_moment_μB_per_formula_unit": 0.0, "site_moments_μB": {"Co": [1.11, -1.11]}, "list_of_orders": [{"order": "the ground state's order (spins opposed in all of the Co–Co pairs at 2.70 Å, none of the other Co–Co pairs at 3.82 Å and none of the Co–Co pairs at 3.86 Å)", "energy_meV_per_magnetic_atom": -30}, {"order": "spins opposed in half of the Co–Co pairs at 2.70 Å, all of the other Co–Co pairs at 3.82 Å and all of the Co–Co pairs at 3.86 Å", "energy_meV_per_magnetic_atom": -10.7}, {"order": "parallel spins", "energy_meV_per_magnetic_atom": 0}]}, "ground_state": {"method": "r²SCAN", "program": "dft", "energy_above_hull_meV_per_atom": 147}, "notes_on_the_results": {"notes": ["By their coarse meshes of k-points, the list's energies can be several meV off.", "Spins are opposed in all of the Co–Co pairs at 2.70 Å and in none at 3.82 Å. The spins form alternating (100) layers, 1.9 Å apart.", "This is the lowest state found from nine collinear starts. The list's distances and energies, per Co, are from rougher runs with fewer k-points, on the structure relaxed from parallel spins. With the two compared states relaxed and with the full k-points, this state lies 31 meV per Co below parallel spins. The list leaves out further states, from +12.7 up."]}}